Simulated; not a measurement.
{"material": "amorphous Ga₂O₃", "defect": "interstitial Ag", "method": "These results are calculated by density functional theory, in the hybrid HSE06 unless a key names another functional. The film is modelled by 6 periodic cells, with no surface, which were chosen from 8 for a low energy and a wide gap. First the learned potential PET-MAD-S 1.6 quenched them from the melt at about 50 K/ps, with springs to keep hot anions from pairing. r²SCAN then aged each by keeping whichever of over 100 local disturbances lowered it, and r²SCAN+rVV10 relaxed it to zero stress. Plain r²SCAN then relaxed its atoms once more. Each site is a random hollow of a cell. The film only relaxes about the defect, and isn't melted or annealed with it, so an impurity that was there during growth may be bonded otherwise. The search can move the defect by a bond or more, and to another place at each charge. Our plane-wave PAW DFT code relaxed each charge at fixed volume and spin, first in r²SCAN (500 eV) from distorted starts and from the neighbouring charges' structures, and then in HSE06 (450 eV) from the best of those, and at some sites also from the bond that two holes make in the cell with nothing added, at the k-point (¼, ¼, ¼), with Γ too for the band edges. Spin–orbit coupling and zero-point motion are left out. Charged cells have Kumagai and Oba's correction, and vertical levels that of Gake et al., both in our own code, with the film's dielectric constants from perturbation theory in r²SCAN, at Γ in one to three of its cells. A carrier that is trapped away from the defect gets a point charge of its own, even in a neutral cell. Where such a neutral has one pair and no spin, the defect's point charge is shifted by the dipole of the ions' moves. With a distant carrier the correction is rough, and can be off by more than the error stated below.", "known_error": "In our tests, mostly on vacancies, H and main-group guests in oxides and nitrides, a site's thermodynamic level in HSE06 moved by 0.05 eV in VASP at the same structures (root mean square), by 0.2 in a cell four times as large, and by 0.2 with 60% more starts, which moved a mean of six sites by 0.1. Most hardly moved, and a few by 1 eV or more. Those starts moved HSE06's vertical levels by 0.4 eV, and formation energies in both HSE06 and r²SCAN by 0.2, apart from two sites in Si₃N₄. Where we compared them, HSE06's gaps of such cells lay from about 1.5 eV under measured ones (SiO₂ and AlN) to about 1 over (Nb₂O₅), so whether a level near an edge is in a real film's gap isn't settled.", "check_against_measurements": "In HSE06, eleven vertical levels in amorphous oxides were 0.9 eV from measured absorption, photoemission and detrapping energies (root mean square), which misses our bar of 0.6, though an absorption also has the attraction that these leave out. The error in a change was 1.2 eV, against 2.1 for predicting none. HSE06's thermodynamic levels in two silicate glasses failed against redox potentials in melts: under 80% of pairs were in order, and changes were worse than predicting none. A melt compensates each charge and these cells don't, and the errors follow the defect's charge, by about 1 eV for each unit.", "definitions": "A level is the Fermi level at which two relaxed charges are equal in energy, whatever barrier lies between them. A vertical level keeps the atoms of its first charge, and has no attraction between electron and hole. Each method's edges are its own highest filled and lowest empty levels of the same cell with nothing added. They can be tail states, and they and the film's own traps can lie on the miscoordinated atoms that a fast quench leaves. U is the level at which a charge gains an electron less that at which it loses one. It is given only at sites where every carrier is on or beside the defect, and the spin on the Ag changes in both steps with no bond between anions made or broken, so its mean needn't be the difference of the mean levels. A carrier counts as spread if under about half of it lies in a sphere of 15 atoms' volume. So small a cell can't hold a shallow, hydrogen-like state. A state with no unpaired electron is spin-restricted. Each method has its own state of each charge, which is the lowest that it found before any correction, except that one with a spread carrier has to be 0.7 eV lower to count, and one with a carrier trapped elsewhere 0.5 eV. Charges that weren't tried can be lower, as the film itself can trap further carriers. A bond is any contact within 0.45 Å of the covalent radii's sum that no third atom bridges at over 80°. But two cations, or two anions, that have two N or O neighbours in common count as bonded only if they share a filled orbital near the gap. Formation energies have the Fermi level at the method's own valence edge, and exchange atoms with fcc Ag. They leave out what the glass itself gained, where undoing the defect shows a gain. If the Ag held all the change, its formal valence would be the charge. An atom's spin or share is that in its Voronoi cell. Where a state lists contacts between the film's cations, two that have an N or O neighbour in common appear only if they share a filled orbital near the gap. A real bond can be missing from that list.", "charges_tried": ["+3", "+2", "+1", "0", "−1"], "site": "2 of 6", "place_angstrom": [2.65, 10.58, 0.98], "the_host_cells_atoms_by_number_of_bonds_in_r2scan": {"Ga": {"4": 19, "5": 19, "6": 4}, "O": {"2": 2, "3": 53, "4": 8}}, "structure_before_relaxing_made_from_the_r2scan_host": {"lattice_angstrom": [[10.772, 0.074, 0.26], [0.074, 10.744, 0.221], [0.26, 0.223, 10.659]], "positions_angstrom": {"Ga1": [8.66, 9.15, 8.93], "Ga2": [5.09, 0.14, 0.2], "Ga3": [2.61, 4.61, 4.23], "Ga4": [6.27, 3.37, 10.54], "Ga5": [1.39, 2.46, 10.1], "Ga6": [2.58, 6.67, 6.36], "Ga7": [7.23, 2.0, 4.93], "Ga8": [5.84, 1.56, 8.2], "Ga9": [10.03, 5.46, 1.34], "Ga10": [8.7, 2.37, 1.81], "Ga11": [0.92, 3.1, 2.36], "Ga12": [4.63, 1.23, 5.63], "Ga13": [4.9, 5.85, 9.79], "Ga14": [5.24, 5.26, 2.27], "Ga15": [0.95, 8.96, 5.02], "Ga16": [7.4, 4.46, 7.57], "Ga17": [3.65, 9.39, 5.98], "Ga18": [5.76, 6.94, 7.0], "Ga19": [5.61, 9.08, 8.8], "Ga20": [10.11, 10.98, 7.26], "Ga21": [9.74, 5.95, 9.29], "Ga22": [10.93, 10.79, 10.36], "Ga23": [0.41, 8.39, 1.91], "Ga24": [4.31, 2.28, 2.69], "Ga25": [1.49, 1.57, 4.85], "Ga26": [3.27, 7.55, 3.47], "Ga27": [2.95, 7.79, 0.25], "Ga28": [2.09, 5.26, 9.38], "Ga29": [6.81, 7.63, 3.38], "Ga30": [5.12, 10.07, 3.13], "Ga31": [4.14, 4.08, 7.22], "Ga32": [7.16, 9.95, 5.97], "Ga33": [2.99, 10.2, 9.19], "Ga34": [10.86, 6.23, 4.3], "Ga35": [8.72, 1.88, 9.46], "Ga36": [8.7, 7.21, 5.88], "Ga37": [10.79, 3.38, 7.6], "Ga38": [7.86, 4.56, 4.27], "Ga39": [0.92, 8.17, 8.23], "Ga40": [8.25, 9.91, 1.34], "Ga41": [9.87, 0.3, 3.76], "Ga42": [7.17, 7.0, 0.48], "O43": [4.91, 7.31, 8.68], "O44": [9.12, 5.75, 4.71], "O45": [6.49, 4.9, 9.56], "O46": [9.9, 7.72, 8.8], "O47": [0.0, 9.32, 3.41], "O48": [5.4, 2.18, 4.23], "O49": [10.19, 9.26, 0.9], "O50": [7.25, 8.33, 9.73], "O51": [1.88, 8.6, 6.65], "O52": [7.67, 6.41, 7.15], "O53": [7.63, 8.35, 4.84], "O54": [10.49, 6.78, 2.52], "O55": [9.76, 1.83, 7.86], "O56": [1.87, 6.68, 4.57], "O57": [4.22, 7.48, 5.95], "O58": [7.63, 2.39, 0.34], "O59": [6.4, 0.94, 6.41], "O60": [3.78, 5.7, 3.22], "O61": [2.92, 0.62, 5.48], "O62": [0.81, 2.96, 5.79], "O63": [2.79, 2.83, 3.59], "O64": [4.08, 10.0, 7.77], "O65": [4.41, 2.29, 7.21], "O66": [3.24, 6.23, 10.67], "O67": [2.99, 4.82, 6.01], "O68": [8.68, 9.83, 7.24], "O69": [0.93, 4.59, 3.46], "O70": [6.25, 10.74, 9.34], "O71": [5.49, 6.38, 0.83], "O72": [2.75, 9.14, 4.31], "O73": [7.65, 3.6, 5.84], "O74": [6.44, 10.37, 1.71], "O75": [6.34, 8.75, 7.12], "O76": [7.81, 8.09, 1.88], "O77": [0.24, 10.02, 8.37], "O78": [5.3, 10.18, 4.97], "O79": [8.8, 10.69, 10.13], "O80": [8.27, 0.46, 4.75], "O81": [1.9, 0.68, 9.81], "O82": [10.39, 1.86, 10.51], "O83": [0.31, 10.75, 5.48], "O84": [5.05, 8.21, 3.03], "O85": [5.1, 2.04, 10.06], "O86": [1.62, 6.39, 7.92], "O87": [5.66, 5.04, 6.9], "O88": [9.98, 3.72, 1.88], "O89": [4.32, 9.54, 10.5], "O90": [10.46, 7.62, 5.7], "O91": [0.43, 1.56, 3.26], "O92": [6.69, 5.75, 3.37], "O93": [9.4, 4.57, 8.15], "O94": [3.77, 4.57, 8.93], "O95": [4.09, 0.6, 1.95], "O96": [7.28, 2.7, 8.48], "O97": [0.46, 5.71, 10.17], "O98": [2.0, 8.68, 9.66], "O99": [8.96, 0.56, 2.13], "O100": [8.76, 5.98, 10.94], "O101": [7.85, 2.97, 3.35], "O102": [5.19, 3.55, 1.62], "O103": [2.24, 8.05, 1.91], "O104": [1.3, 3.58, 8.66], "O105": [1.89, 3.05, 0.83], "Ag106": [2.65, 10.58, 0.98]}}, "gap_in_hse06_ev": 3.72, "gap_in_r2scan_ev": 2.51, "levels": [{"charges": "+3/+2", "above_valence_edge_in_hse06_ev": null, "below_conduction_edge_in_hse06_ev": null, "notes_on_hse06": ["Here there is no value, as our model of point charges can't reliably place the carriers of charge +3."]}, {"charges": "+2/+1", "above_valence_edge_in_hse06_ev": 0.31, "below_conduction_edge_in_hse06_ev": 3.4, "above_valence_edge_in_r2scan_ev": -0.26}, {"charges": "+1/0", "above_valence_edge_in_hse06_ev": null, "below_conduction_edge_in_hse06_ev": null, "notes_on_hse06": ["Here there is no value, as a carrier is spread over the cell at charge 0."]}, {"charges": "0/−1", "above_valence_edge_in_hse06_ev": null, "below_conduction_edge_in_hse06_ev": null, "notes_on_hse06": ["Here there is no value, as a carrier is spread over the cell at charge 0."]}, {"charges": "+3/+1", "above_valence_edge_in_hse06_ev": null, "below_conduction_edge_in_hse06_ev": null, "notes_on_hse06": ["Here there is no value, as our model of point charges can't reliably place the carriers of charge +3."]}, {"charges": "+1/−1", "above_valence_edge_in_hse06_ev": 3.79, "below_conduction_edge_in_hse06_ev": -0.07, "above_valence_edge_in_r2scan_ev": 2.86, "notes_on_hse06": ["Here it lies above the conduction edge, so charge −1 is at best metastable."]}], "vertical_levels": [{"from_charge": "+2", "to_charge": "+1", "above_valence_edge_in_hse06_ev": 1.66, "below_conduction_edge_in_hse06_ev": 2.06}, {"from_charge": "−1", "to_charge": "0", "above_valence_edge_in_hse06_ev": 2.27, "below_conduction_edge_in_hse06_ev": 1.45}], "states_in_hse06": [{"charge": "+3", "unpaired_electrons": 0, "carriers": "some trapped elsewhere in the film", "lowest_of_the_charges_tried_at_fermi_levels": "unknown, as one charge has no reliable energy", "bonds_of_the_added_Ag": "O at 2.29, O at 2.52, O at 2.55, Ga at 2.98 Å", "new_bonds_between_anions": ["O52–O87 at 1.46 Å"], "trapped_pairs": [{"what": "two holes, in a new bond", "mainly_on": [{"atom": "O52", "from_the_added_atom_angstrom": 8.2, "bonds": "O at 1.47, Ga at 1.93, Ga at 2.07 Å"}, {"atom": "O87", "from_the_added_atom_angstrom": 7.6, "bonds": "O at 1.47, Ga at 1.82 Å"}]}], "other_minima": [{"uncorrected_energy_over_this_in_hse06_ev": 0.99, "unpaired_electrons": 2}, {"uncorrected_energy_over_this_in_hse06_ev": 1.88, "unpaired_electrons": 0, "carriers": "on or beside the defect"}], "unpaired_electrons_tried_in_either_method": [0, 2], "starts": {"HSE06": 3, "r²SCAN": 16}, "largest_force_ev_per_angstrom": 0.031, "relaxed_positions_of_atoms_that_moved_over_0.15_angstrom": {"Ga10": [8.6, 2.43, 1.94], "Ga13": [4.96, 5.82, 9.6], "Ga16": [7.63, 4.23, 7.75], "Ga17": [3.49, 9.5, 5.94], "Ga18": [5.47, 7.29, 6.8], "Ga28": [2.18, 5.4, 9.41], "Ga31": [3.08, 3.58, 7.33], "Ga37": [10.85, 3.28, 7.71], "Ga38": [7.64, 4.66, 4.42], "O45": [6.48, 4.77, 9.28], "O52": [7.69, 6.17, 7.05], "O57": [4.03, 7.59, 5.76], "O62": [1.35, 2.86, 6.19], "O67": [3.14, 4.89, 6.0], "O69": [0.88, 4.45, 3.71], "O71": [5.57, 6.24, 0.65], "O72": [2.61, 9.2, 4.24], "O73": [7.49, 3.61, 5.97], "O81": [1.98, 0.59, 9.99], "O87": [6.55, 5.97, 6.15], "O94": [3.74, 4.65, 8.72], "O96": [7.34, 2.54, 8.55], "O101": [7.87, 3.06, 3.5], "O104": [1.52, 3.47, 8.65], "O105": [1.92, 2.92, 0.96], "Ag106": [2.03, 10.72, 2.28]}}, {"charge": "+2", "unpaired_electrons": 1, "carriers": "on or beside the defect", "lowest_of_the_charges_tried_at_fermi_levels": "unknown, as one charge has no reliable energy", "formation_energy_in_r2scan_ev": -0.87, "correction_included_in_hse06_ev": 1.26, "bonds_of_the_added_Ag": "O at 2.09, O at 2.18, O at 2.20, O at 2.44 Å", "atoms_with_most_spin": [{"atom": "Ag106", "spin": 0.47}, {"atom": "O72", "spin": 0.2, "from_the_added_atom_angstrom": 2.2, "bonds": "Ga at 1.93, Ga at 2.00, Ga at 2.01, Ag at 2.18 Å"}, {"atom": "O47", "spin": 0.13, "from_the_added_atom_angstrom": 2.2, "bonds": "Ga at 1.88, Ga at 1.95, Ga at 1.98, Ag at 2.20 Å"}, {"atom": "O95", "spin": 0.12, "from_the_added_atom_angstrom": 2.1, "bonds": "Ga at 1.89, Ga at 1.89, Ag at 2.09 Å"}], "other_minima": [{"uncorrected_energy_over_this_in_hse06_ev": 2.03, "unpaired_electrons": 1, "carriers": "some spread over the cell"}], "unpaired_electrons_tried_in_either_method": [1], "starts": {"HSE06": 2, "r²SCAN": 18}, "largest_force_ev_per_angstrom": 0.032, "relaxed_positions_of_atoms_that_moved_over_0.15_angstrom": {"Ga2": [5.18, 0.07, 0.09], "O47": [0.31, 9.51, 3.27], "O90": [10.41, 7.72, 5.53], "O95": [4.0, 0.56, 2.11], "O105": [1.92, 2.87, 0.94], "Ag106": [2.15, 10.6, 2.73]}}, {"charge": "+1", "unpaired_electrons": 0, "carriers": "on or beside the defect", "lowest_of_the_charges_tried_at_fermi_levels": "unknown, as one charge has no reliable energy", "formation_energy_in_r2scan_ev": -1.13, "correction_included_in_hse06_ev": 0.46, "bonds_of_the_added_Ag": "O at 2.29, O at 2.45, Ga at 2.98 Å", "unpaired_electrons_tried_in_either_method": [0, 2], "starts": {"HSE06": 1, "r²SCAN": 11}, "largest_force_ev_per_angstrom": 0.008, "relaxed_positions_of_atoms_that_moved_over_0.15_angstrom": {"O105": [1.89, 2.87, 0.91], "Ag106": [1.99, 10.82, 2.13]}}, {"charge": "0", "unpaired_electrons": 1, "carriers": "some spread over the cell", "lowest_of_the_charges_tried_at_fermi_levels": "unknown, as one charge has no reliable energy", "bonds_of_the_added_Ag": "O at 2.29, O at 2.47, Ga at 2.96 Å", "atoms_with_most_spin": [{"atom": "Ag106", "spin": 0.06}], "unpaired_electrons_tried_in_either_method": [1], "starts": {"HSE06": 3, "r²SCAN": 13}, "largest_force_ev_per_angstrom": 0.014, "relaxed_positions_of_atoms_that_moved_over_0.15_angstrom": {"Ag106": [1.99, 10.81, 2.08]}}, {"charge": "−1", "unpaired_electrons": 0, "carriers": "on or beside the defect", "lowest_of_the_charges_tried_at_fermi_levels": "unknown, as one charge has no reliable energy", "formation_energy_in_r2scan_ev": 4.58, "correction_included_in_hse06_ev": -0.17, "bonds_of_the_added_Ag": "O at 2.32, Ga at 2.57, Ga at 2.72, Ga at 3.10 Å", "unpaired_electrons_tried_in_either_method": [0], "starts": {"HSE06": 1, "r²SCAN": 13}, "largest_force_ev_per_angstrom": 0.026, "relaxed_positions_of_atoms_that_moved_over_0.15_angstrom": {"Ga1": [8.87, 9.24, 9.08], "Ga19": [5.74, 9.02, 8.7], "Ga22": [11.24, 10.7, 10.68], "Ga23": [0.33, 8.55, 1.83], "O49": [9.84, 9.07, 0.77], "O58": [7.73, 2.53, 0.33], "O64": [4.15, 9.91, 7.68], "O70": [6.09, 10.71, 9.29], "O76": [7.65, 8.13, 1.89], "O77": [0.01, 9.94, 8.59], "O79": [8.53, 10.81, 10.17], "O81": [2.0, 0.9, 9.1], "O103": [2.17, 7.9, 1.93], "O105": [1.91, 2.86, 0.82], "Ag106": [1.91, 10.76, 1.65]}}]}